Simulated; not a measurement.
{"fragment": "Si3H8", "formula": "Si3H8", "covered_by": "I*, 8 in the cell, or 5.9 a nm²", "face": "C54-TiSi₂(111)", "about": "Part of a network of reactions for the thermal atomic layer deposition of TiSi2 on itself. The slab was cut from the crystal at rev-vdW-DF2's lattice (a = 4.805, b = 8.267, c = 8.541 Å), and is 6.9 Å thick, with its lowest 42% of atoms held and Si outermost. In rev-vdW-DF2 it had the lowest surface energy of 26 endings of 9 low-index faces that aren't polar, each in its smallest cell, at chemical potentials midway between those of the film's equilibria with its two neighbouring solids. In rev-vdW-DF2's tests of this slab with Cl, CO and an adatom, a finer k-mesh than the energies' moved an energy of adsorption by up to 0.01 eV (1.1%), a wider cell (where the site was the same) by 0.006 eV (0.5%), and more held layers by 0.04 eV (3.5%), where the percentages are of those energies' mean size. The film is taken to be this form of the crystal, though it may grow in another, or be amorphous.", "method": "Plane-wave PAW DFT in our DFT code. rev-vdW-DF2 made the structures and vibrations, from starts that learned potentials proposed, and r²SCAN+rVV10, optB88-vdW and RPBE are single points on those structures. optB88-vdW is close kin to rev-vdW-DF2, so their agreement shows little. RPBE has no dispersion, so it binds large fragments too weakly, to the slab and to each other. A star marks what is adsorbed. Energies are electronic, with no zero-point energy unless they say so. PET-MAD ran with D3 dispersion. The slab is Ti24Si48, with its lowest 30 atoms held, in a cell of 1.36 nm² by 27.5 Å, with a dipole correction. Its k-mesh is 2×2 shifted for structures and 3×3 for energies, which are extrapolated from a Gaussian smearing of 0.2 eV. Each energy had a search for lower electronic states. rev-vdW-DF2's also tested for a magnet, and the other methods have spin only where it found one. In a bond or a structure the slab's atoms are marked (s) and the layer's (l), and z is from the slab's highest atom under the layer alone. Atoms count as bonded within 1.22 times the sum of their covalent radii plus 0.1 Å, and hollows of different stacking aren't told apart. Wavenumbers are with the slab held still, so by the reduced mass the stretch of a bond to one of its atoms is too low, by up to about half where that atom is much the lighter. The layer is held still too, so the stretch of a heavy atom's bond to one of its light atoms can be several times too low. The layer's copies are spectators, and whatever the equation names is added to them. Every structure has that same count, which stay whole on the slab but are arranged anew, and its energy is taken against the layer alone, as its own search arranged it, which needn't be the lowest way. What is added can squeeze the spectators into the rest of a small cell, which can cost more than on a wide face at this coverage. Only a metal atom that is added, bare or in a complex, may bond to spectators, and not if one of its ligands is their like. Any other bond to one counts as another species, and so as another step. Whether such a layer would form, or last at a process's temperature, isn't tested here.", "the_layer_alone_in_rev-vdW-DF2": {"copies_by_their_bonds": {"I to 1 Si and 1 Ti": 6, "I to 1 Si": 2}}, "known_errors": ["Against 9 binding energies of H, O and small molecules on Ru, Rh and Ir, derived from measurements, the mean absolute error was 0.33 eV (29% of the mean size) in rev-vdW-DF2, 0.49 (43%) in r²SCAN+rVV10, 0.33 (29%) in optB88-vdW and 0.29 (25%) in RPBE. In rev-vdW-DF2, all of them were too strong. RPBE's error is mostly that of NH₃ and two alkanes, which it binds too weakly or not at all. In rev-vdW-DF2, 7 differences between them of over 0.2 eV (0.61 on average) were 25% off, and 100% had the right sign. So rev-vdW-DF2 missed our pass mark (0.2 eV and 25%, with differences under 50% off and 85% right in sign). Trends between faces are barely tested. No measured case had a halogen, a precursor or a large ligand, or was on Mo or a compound.", "That check is of clean faces. Among spectators only two values were checked, water's binding among O on Ru and CO's barrier to burning among O on Rh (with 0.44 of a layer, against the measured 0.5), and the mean absolute error was 0.18 eV (20% of the mean size) in rev-vdW-DF2, 0.33 (37%) in r²SCAN+rVV10, 0.18 (21%) in optB88-vdW and 0.27 (30%) in RPBE. These are too few for a pass.", "A lower arrangement may exist. A fragment that is no step's reactant has seldom had such a start.", "Of 161 random states and tops on covered faces, a search twice as long from another seed found one lower by over 0.1 eV for 29 (18%), by 1.12 eV at most, and only a higher one for 25. It found one for 1 of the 2 that had none.", "In 14 random cases with no spin in the narrower cells, VASP's r²SCAN+rVV10 gave the saddles' heights over their two ends within 0.008 eV of this program's on average (1.0% of their mean size), and 0.04 eV at worst."], "search": "The learned potential PET-MAD relaxed 112 starts, and then 96 changes to the lowest. The starts brought the free molecule down onto the layer or into a hole in it, or took its poses from the clean face, so a lower form may lie behind a barrier. Some were set aside, as it bonded to a spectator (12 starts); two spectators came within bonding distance (10 starts); it broke up (6 starts); one of the slab's atoms left its site (2 starts); a spectator rose out of contact with the slab (2 starts). Another learned potential relaxed the lowest again. DFT relaxed 5 of the proposed structures.", "reaction": "Si3H8(g) → Si3H8*", "its_energy_eV": {"covered": {"rev-vdW-DF2": -0.5, "r²SCAN+rVV10": -0.45, "optB88-vdW": -0.65, "RPBE": 0.46, "range": "1.11 eV, 216% of their mean size (0.20 eV without RPBE)", "signs": "differ, but only by RPBE's"}, "clean": {"rev-vdW-DF2": -0.8, "r²SCAN+rVV10": -0.82, "optB88-vdW": -0.7, "RPBE": 0.42}}, "rise_from_the_clean_face_eV": {"rev-vdW-DF2": 0.3, "r²SCAN+rVV10": 0.38, "optB88-vdW": 0.05, "RPBE": 0.04, "range": "0.34 eV, 177% of their mean size (0.33 eV without RPBE)", "signs": "agree"}, "in_rev-vdW-DF2": {"bonded": "it lies clear of the slab", "bonded_on_the_clean_face": "Si to 1 Si and 1 Ti; H to 1 Si and 1 Ti; H to 1 Ti", "bonds_to_the_slab_Å": "none, and the nearest contact is 2.90 Å", "own_bonds_Å": {"Si1–H2": 1.5, "Si1–H3": 1.49, "Si1–H4": 1.5, "Si1–Si5": 2.35, "Si5–H6": 1.5, "Si5–H7": 1.5, "Si5–Si8": 2.35, "Si8–H9": 1.49, "Si8–H10": 1.5, "Si8–H11": 1.5}, "bader_charge_e": -0.03, "bader_charges_e": {"Si1": 1.94, "Si5": 1.27, "Si8": 1.93}, "work_function_eV": {"the_layer_alone": 4.99, "with_it": 5.02}, "wavenumbers_cm-1": "36 44 50 54 71 73 111 154 164 315 379 409 416 449 547 572 672 683 839 849 889 909 915 916 922 2090 2128 2133 2140 2147 2148 2151 2154", "to_the_nearest_spectators_Å": ["H6–I(l) 3.37", "H4–I(l) 3.83", "Si1–I(l) 3.94"], "structure_Å": "Si1 0.00 0.00 4.64; H2 -0.37 -0.45 6.01; H3 0.94 1.16 4.76; H4 0.70 -1.12 3.94; Si5 -1.96 0.65 3.52; H6 -2.88 -0.52 3.41; H7 -1.66 1.14 2.13; Si8 -3.01 2.34 4.77; H9 -2.14 3.55 4.87; H10 -4.32 2.74 4.17; H11 -3.27 1.82 6.15; I(l) -4.88 -3.05 2.41; I(l) 3.14 -2.88 1.56; I(l) 1.84 1.09 1.33"}, "notes": ["Si3H8* is bound differently on the clean face (Si to 1 Si and 1 Ti; H to 1 Si and 1 Ti; H to 1 Ti), so the two faces' values are of unlike states."], "doubts": ["Some of these results are doubtful; see the notes after them."], "notes_on_the_results": {"doubts": ["On PET-MAD 20 of 112 starts of Si3H8* broke up, so it may split where it reaches the slab, as most of those starts put it in a ready hole in the layer. Its state is only the lowest that stayed whole.", "In rev-vdW-DF2 2 of 5 starts of Si3H8* on the clean face didn't stay as they were. The lowest of those became SiH3SiHSiH3* + H*, 0.03 eV above the given state, which may be short-lived.", "On PET-MAD 20 of 112 starts of Si3H8* on the clean face broke up, so it may split as it lands. Its state is only the lowest that stayed whole."]}, "run_times": ["a search for a fragment's layers with the learned potential PET-MAD (90 atoms): 1,979 s on 16 vCPUs (AMD EPYC).", "anneals by molecular dynamics, and relaxations with a learned potential, and not DFT (80 atoms): 102 s on one shared H100.", "relaxations with a learned potential, and not DFT, 2 runs (80 to 91 atoms): 1 s each on one shared H100.", "rev-vdW-DF2 relaxation of a slab in our DFT code, 10 runs (80 to 91 atoms): 59 to 192 s each on 16 vCPUs (AMD EPYC, Intel Xeon).", "rev-vdW-DF2 single point on a slab in our DFT code, with a search for lower electronic states, 7 runs (80 to 91 atoms): 31 to 977 s each on 16 vCPUs (AMD EPYC, Intel Xeon).", "a search for a fragment's poses with the learned potential PET-MAD (83 atoms): 1,193 s on 16 vCPUs (AMD EPYC).", "a search for a fragment's poses among spectators with the learned potential PET-MAD (91 atoms): 1,298 s on 16 vCPUs (AMD EPYC).", "r²SCAN+rVV10 single point on a slab in our DFT code, with a search for lower electronic states, 4 runs (80 to 91 atoms): 117 to 168 s each on 16 vCPUs (AMD EPYC).", "optB88-vdW single point on a slab in our DFT code, with a search for lower electronic states, 4 runs (80 to 91 atoms): 46 to 125 s each on 16 vCPUs (AMD EPYC, Intel Xeon).", "RPBE single point on a slab in our DFT code, with a search for lower electronic states, 4 runs (80 to 91 atoms): 44 to 128 s each on 16 vCPUs (AMD EPYC, Intel Xeon).", "rev-vdW-DF2 force constants of an adsorbate by finite differences in our DFT code, 2 runs (91 atoms): 463 to 583 s each on 16 vCPUs (AMD EPYC).", "rev-vdW-DF2 relaxation with a molecule's height held in our DFT code, with the learned potential PET-MAD choosing the steps, 2 runs (91 atoms): 138 to 314 s each on 16 vCPUs (AMD EPYC, Intel Xeon)."]}